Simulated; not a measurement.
{"formula": "TaRuRhIn", "space_group": "F-43m", "property": "magnetic ground state among collinear orders", "method": {"name": "r²SCAN", "program": "dft", "known_error": "On metals with no moment on V to Ni or in an f shell in our tests, it told rightly whether a magnet has a net moment or is an antiferromagnet in 4 of 7, gave moments to 7 of 18 that have no magnetic order, and made weak magnets' moments several times too large. Its competing phases and elements may have used any of our builds. Put on one zero, their energies agreed within 0.13 meV per atom in nine of ten, but about one magnetic run in fifty ended in another state."}, "notes": ["The moments are spins alone, and a site's is that within a sphere whose radius is about 0.4 of its atom's shortest bond.", "The values with spin–orbit coupling rest on a further run, with no atom moved and the spins started along c. All the others leave it out.", "The polarisation is averaged over about 0.1 eV.", "The magnetic orders were compared without spin–orbit coupling, which is strong on Ru and Rh, and can change which is lowest."], "caution": "Some of these results are doubtful; see the notes after them.", "values": {"magnetic_order": "ferromagnetic", "kind_of_order_is_decided_in_this_method": true, "net_moment_μB_per_formula_unit": 0.92, "magnetisation_T": 0.17, "site_moments_μB": {"Ta": 0.05, "Ru": 0.43, "Rh": 0.42}, "spin_polarisation_at_fermi_level_percent": 49, "with_spin_orbit": {"sizes_of_spin_moments_μB": {"Ru": 0.41, "Rh": 0.4}, "net_spin_moment_μB_per_formula_unit": 0.88}, "without_it_on_the_same_k_points": {"sizes_of_spin_moments_μB": {"Ru": 0.43, "Rh": 0.43}, "net_spin_moment_μB_per_formula_unit": 0.92}, "list_of_orders": [{"order": "parallel spins", "energy_meV_per_magnetic_atom": 0}, {"order": "spins opposed in 1/3 of the Rh–Ru pairs at 3.18 Å (0.2 μB on Rh)", "energy_meV_per_magnetic_atom": 6.7}, {"order": "no moments", "energy_meV_per_magnetic_atom": 13.7}]}, "structure": {"cell": {"a": 6.357}, "sites": [["Ta", "4a", 0, 0, 0], ["Ru", "4c", 0.25, 0.25, 0.25], ["Rh", "4d", 0.75, 0.75, 0.75], ["In", "4b", 0.5, 0.5, 0.5]], "relaxed_in": "r²SCAN", "starting_structure": "a calculated one from the Alexandria database"}, "ground_state": {"method": "r²SCAN", "program": "dft", "energy_above_hull_meV_per_atom": 68}, "notes_on_the_results": {"notes": ["By their coarse meshes of k-points, the list's energies can be several meV off.", "DFT often gives a metal weak moments that the real one lacks, so this one's may not be real.", "This is the lowest state found from ten collinear starts. The list's distances and energies, per Ru or Rh atom, are from rougher runs with fewer k-points, on the structure relaxed from parallel spins. With the full k-points, and relaxed only where that promised a gain, the best other state lies 6.7 meV per Ru or Rh atom higher."]}}